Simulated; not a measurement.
{"material": "amorphous Ga₀.₉Ti₀.₁O₁.₁₃N₀.₂₈ on Ge", "family": "amorphous insulators on silicon, germanium and other cubic channels", "design": {"channel": "Ge", "host": "Ga", "guest": "Ti", "share": 0.1, "nitrogen": 0.2}, "what": "one cell of amorphous Ga₀.₉Ti₀.₁O₁.₁₃N₀.₂₈", "formula": "Ga46Ti5N14O58", "method": "Quenched from the melt with the learned potential PET-MAD, which also gave the vibrations, and relaxed with its cell in r²SCAN (our DFT code). The gap with vibrations is from one snapshot, so its difference from the gap at rest is noisy. A gap is at Γ. It passes over one filled level for every 20 anions, and up to as many empty ones that are spread over fewer than ten atoms. The optical permittivity is from r²SCAN in VASP.", "check_against_measurements": {"summary": "This method failed its check, against internal photoemission from one group on 12 channels and photoemission from seven groups on silicon. Between channels, a change in the insulator's conduction edge over the channel's valence edge was 0.68 eV off (root mean square), where 0.5 was allowed and predicting no change gives 0.70. A change of insulator was 0.69 eV off for electrons, against 0.64, and 0.87 for holes, against 0.92. Without silica, both were about twice as far off as predicting no change. Against internal photoemission, the conduction edges of insulators other than silica lay 0.5 eV too low on silicon, on average, and 0.5 eV too high on germanium. Barriers for holes were 0.7 eV too high on average, and Al₂O₃'s and HfO₂'s on silicon 0.9 to 2.3 eV too high. Nine of the alloy channels weren't compared, SiGe among them. The channel's gap, which the barrier for electrons subtracts, is unchecked, as are the density, the permittivity and the bonds.", "properties": {}}, "caveats": ["By our own rule, a cell is partly crystallised if its cations' strongest Bragg peak is over half a perfect crystal's. Glassy ones have 0.15 to 0.4 of it, and some lie between.", "The hybrid's gaps of these glasses can miss those of real films by about 2 eV either way. Silica's is 9.9 eV against a measured 8.9 (Afanas'ev and Stesmans, 2000)."], "quench_ps": 14.7, "partly_crystallised": false, "density_g_cm3": 4.958, "optical_permittivity_zz": 3.958, "gap_ev": {"r2scan": 2.457, "hse06": 3.413, "dielectric_dependent_pbe0": 4.166, "dielectric_dependent_pbe0_with_vibrations": 4.007}, "cations": {"Ga": {"anions_around": 4.261, "median_bond_angstrom": 1.896}, "Ti": {"anions_around": 5.0, "median_bond_angstrom": 1.945}}, "largest_force_left_ev_angstrom": 0.061, "structure_from_learned_potential": {"lattice_angstrom": [[11.533, 0.0, 0.0], [0.0, 11.533, 0.0], [0.0, 0.0, 11.533]], "sites_fractional": [["O", 0.8705, 0.6278, 0.0337], ["O", 0.1037, 0.4529, 0.6933], ["Ga", 0.3707, 0.4827, 0.9387], ["N", 0.833, 0.3704, 0.0404], ["Ga", 0.2612, 0.3793, 0.6821], ["O", 0.8738, 0.0481, 0.9575], ["O", 0.3049, 0.8636, 0.0669], ["Ga", 0.373, 0.183, 0.2841], ["Ga", 0.7936, 0.1072, 0.3574], ["O", 0.0648, 0.3861, 0.1648], ["O", 0.4359, 0.0323, 0.3033], ["O", 0.2913, 0.5081, 0.7905], ["Ga", 0.6438, 0.7732, 0.5613], ["Ga", 0.4086, 0.9046, 0.188], ["O", 0.6125, 0.5104, 0.2981], ["Ga", 0.4758, 0.0073, 0.9308], ["O", 0.9826, 0.938, 0.67], ["Ti", 0.6052, 0.3592, 0.3314], ["O", 0.3722, 0.5263, 0.5683], ["Ga", 0.7996, 0.3464, 0.8689], ["O", 0.7359, 0.2658, 0.2843], ["O", 0.253, 0.2157, 0.1879], ["O", 0.2661, 0.3998, 0.0129], ["Ga", 0.9051, 0.9832, 0.1156], ["O", 0.5079, 0.4102, 0.8941], ["O", 0.6406, 0.9764, 0.9033], ["Ga", 0.2931, 0.998, 0.4167], ["O", 0.4137, 0.2997, 0.684], ["N", 0.4153, 0.1471, 0.8855], ["N", 0.7901, 0.1743, 0.5123], ["O", 0.8975, 0.9934, 0.4336], ["Ga", 0.6908, 0.1605, 0.6463], ["Ga", 0.5981, 0.5153, 0.8097], ["O", 0.6848, 0.1645, 0.0609], ["O", 0.0383, 0.8413, 0.2983], ["O", 0.2901, 0.7661, 0.6496], ["Ga", 0.9063, 0.0721, 0.581], ["Ga", 0.5344, 0.782, 0.817], ["O", 0.8808, 0.3578, 0.6426], ["N", 0.4822, 0.3632, 0.4472], ["Ga", 0.722, 0.8606, 0.9917], ["O", 0.4912, 0.0088, 0.091], ["Ga", 0.0295, 0.3025, 0.7142], ["Ti", 0.7347, 0.5688, 0.393], ["N", 0.2818, 0.4739, 0.281], ["O", 0.5358, 0.7919, 0.2027], ["Ga", 0.005, 0.3589, 0.0062], ["O", 0.2632, 0.6886, 0.4109], ["Ga", 0.3882, 0.9079, 0.6666], ["O", 0.9903, 0.3368, 0.4071], ["Ga", 0.2682, 0.718, 0.0152], ["O", 0.3321, 0.1628, 0.442], ["Ga", 0.0476, 0.9734, 0.3887], ["Ga", 0.3247, 0.4397, 0.4293], ["O", 0.4157, 0.8893, 0.8355], ["O", 0.1251, 0.0545, 0.8409], ["O", 0.5554, 0.1181, 0.5624], ["N", 0.0701, 0.9883, 0.1243], ["O", 0.0488, 0.5892, 0.3246], ["Ga", 0.3603, 0.6282, 0.6967], ["Ga", 0.5387, 0.677, 0.0867], ["O", 0.8988, 0.1303, 0.208], ["O", 0.6399, 0.5565, 0.0796], ["O", 0.8424, 0.5694, 0.5399], ["O", 0.8047, 0.7104, 0.3547], ["Ga", 0.2071, 0.6167, 0.2843], ["Ga", 0.2707, 0.1356, 0.8192], ["O", 0.6231, 0.4341, 0.6639], ["N", 0.9488, 0.2767, 0.8543], ["N", 0.6598, 0.0328, 0.3035], ["Ga", 0.5487, 0.0003, 0.4347], ["Ti", 0.0939, 0.1344, 0.1849], ["O", 0.2824, 0.0329, 0.6852], ["Ga", 0.4406, 0.2309, 0.5425], ["Ga", 0.9216, 0.6867, 0.6143], ["Ga", 0.8004, 0.2455, 0.1393], ["N", 0.784, 0.8794, 0.1372], ["O", 0.7916, 0.7812, 0.6343], ["O", 0.9739, 0.6508, 0.7618], ["O", 0.4122, 0.936, 0.5069], ["Ti", 0.788, 0.5212, 0.1067], ["O", 0.5113, 0.2481, 0.2349], ["O", 0.0473, 0.4951, 0.9331], ["Ga", 0.1594, 0.8614, 0.1767], ["Ga", 0.1205, 0.0261, 0.6739], ["O", 0.8204, 0.8054, 0.8708], ["Ga", 0.1914, 0.7708, 0.5179], ["Ga", 0.7806, 0.4792, 0.6575], ["O", 0.3994, 0.6211, 0.0248], ["N", 0.676, 0.2321, 0.8041], ["O", 0.6163, 0.6229, 0.5029], ["Ga", 0.5303, 0.4898, 0.5484], ["O", 0.7248, 0.4106, 0.4507], ["N", 0.1203, 0.1147, 0.3502], ["O", 0.1635, 0.9333, 0.5054], ["O", 0.1948, 0.6851, 0.8822], ["N", 0.5041, 0.6352, 0.7656], ["O", 0.5566, 0.8518, 0.6693], ["O", 0.7867, 0.0386, 0.7029], ["O", 0.193, 0.2665, 0.7718], ["Ga", 0.991, 0.4473, 0.29], ["Ga", 0.8576, 0.6429, 0.8772], ["Ga", 0.5858, 0.1082, 0.1773], ["Ga", 0.1162, 0.2315, 0.4676], ["N", 0.7654, 0.5124, 0.8222], ["O", 0.8399, 0.5002, 0.2612], ["O", 0.0303, 0.7337, 0.5139], ["O", 0.2722, 0.9027, 0.2847], ["N", 0.0464, 0.1653, 0.6055], ["O", 0.6329, 0.858, 0.429], ["O", 0.0653, 0.2101, 0.0395], ["Ga", 0.7264, 0.1098, 0.9097], ["Ga", 0.8539, 0.3196, 0.4892], ["O", 0.2251, 0.3459, 0.5198], ["Ti", 0.1131, 0.5633, 0.8181], ["Ga", 0.6833, 0.8667, 0.2681], ["Ga", 0.5056, 0.2625, 0.8223], ["Ga", 0.0063, 0.1321, 0.9107], ["Ga", 0.8433, 0.8943, 0.7399], ["Ga", 0.233, 0.3783, 0.1619], ["Ga", 0.9641, 0.7181, 0.3607], ["O", 0.6008, 0.7609, 0.9622], ["O", 0.1755, 0.6999, 0.1489]]}, "structure_after_r2scan": {"lattice_angstrom": [[11.409, 0.092, -0.198], [0.092, 11.697, -0.052], [-0.198, -0.052, 11.476]], "sites_fractional": [["O", 0.8737, 0.6265, 0.0359], ["O", 0.1045, 0.4523, 0.6931], ["Ga", 0.3749, 0.4821, 0.9436], ["N", 0.8322, 0.3672, 0.0396], ["Ga", 0.2639, 0.3823, 0.6822], ["O", 0.8765, 0.0514, 0.9581], ["O", 0.3002, 0.8611, 0.0667], ["Ga", 0.3723, 0.1856, 0.2866], ["Ga", 0.7855, 0.11, 0.3611], ["O", 0.0643, 0.3954, 0.1605], ["O", 0.4273, 0.0339, 0.3005], ["O", 0.2939, 0.5095, 0.794], ["Ga", 0.6388, 0.7734, 0.558], ["Ga", 0.4066, 0.9052, 0.1876], ["O", 0.6053, 0.5086, 0.2951], ["Ga", 0.4786, 0.0068, 0.9284], ["O", 0.9829, 0.9385, 0.6726], ["Ti", 0.6023, 0.3608, 0.3307], ["O", 0.3668, 0.5225, 0.5728], ["Ga", 0.7998, 0.3449, 0.8683], ["O", 0.7357, 0.2635, 0.2853], ["O", 0.2439, 0.2187, 0.196], ["O", 0.276, 0.3943, 0.0147], ["Ga", 0.9048, 0.987, 0.1166], ["O", 0.5128, 0.4117, 0.8946], ["O", 0.6435, 0.9767, 0.9024], ["Ga", 0.2837, 0.0027, 0.4117], ["O", 0.4176, 0.3021, 0.6849], ["N", 0.4217, 0.1491, 0.8875], ["N", 0.7891, 0.1786, 0.5148], ["O", 0.8943, 0.9972, 0.4338], ["Ga", 0.6923, 0.1631, 0.6473], ["Ga", 0.6007, 0.5137, 0.8088], ["O", 0.684, 0.1632, 0.0618], ["O", 0.0338, 0.8388, 0.2978], ["O", 0.2924, 0.7664, 0.65], ["Ga", 0.906, 0.073, 0.5835], ["Ga", 0.5355, 0.7802, 0.815], ["O", 0.8877, 0.3614, 0.6373], ["N", 0.483, 0.3666, 0.4478], ["Ga", 0.7258, 0.8605, 0.9912], ["O", 0.4899, 0.0055, 0.0896], ["Ga", 0.034, 0.3012, 0.7144], ["Ti", 0.7301, 0.569, 0.3911], ["N", 0.28, 0.4733, 0.2813], ["O", 0.5387, 0.7948, 0.2009], ["Ga", 0.0055, 0.3584, 0.0048], ["O", 0.2606, 0.6827, 0.4144], ["Ga", 0.3884, 0.9078, 0.6639], ["O", 0.9909, 0.3282, 0.3998], ["Ga", 0.2658, 0.7171, 0.0153], ["O", 0.3357, 0.1686, 0.4432], ["Ga", 0.0435, 0.9679, 0.3916], ["Ga", 0.319, 0.4375, 0.4316], ["O", 0.4175, 0.8891, 0.8351], ["O", 0.1296, 0.0603, 0.8422], ["O", 0.557, 0.1189, 0.5612], ["N", 0.0721, 0.9873, 0.1269], ["O", 0.0459, 0.5882, 0.3225], ["Ga", 0.3581, 0.6278, 0.6998], ["Ga", 0.5421, 0.681, 0.0852], ["O", 0.9034, 0.1328, 0.209], ["O", 0.6422, 0.5588, 0.0791], ["O", 0.8378, 0.572, 0.5401], ["O", 0.7995, 0.7068, 0.3498], ["Ga", 0.2044, 0.615, 0.2835], ["Ga", 0.2746, 0.1387, 0.8181], ["O", 0.6265, 0.4367, 0.6608], ["N", 0.9522, 0.2776, 0.8529], ["N", 0.6544, 0.0334, 0.3031], ["Ga", 0.5435, 0.001, 0.4333], ["Ti", 0.0895, 0.1304, 0.1884], ["O", 0.2845, 0.0331, 0.6875], ["Ga", 0.4457, 0.2362, 0.5426], ["Ga", 0.9192, 0.6889, 0.6128], ["Ga", 0.8, 0.2469, 0.1407], ["N", 0.7864, 0.8842, 0.1395], ["O", 0.7897, 0.7845, 0.6324], ["O", 0.9712, 0.6475, 0.7609], ["O", 0.4077, 0.9421, 0.5054], ["Ti", 0.7916, 0.5198, 0.104], ["O", 0.5084, 0.2473, 0.2337], ["O", 0.0481, 0.4928, 0.9324], ["Ga", 0.158, 0.8571, 0.1794], ["Ga", 0.1222, 0.0227, 0.6754], ["O", 0.8237, 0.8055, 0.871], ["Ga", 0.1903, 0.7701, 0.5172], ["Ga", 0.7854, 0.4799, 0.6581], ["O", 0.401, 0.6223, 0.0247], ["N", 0.6782, 0.2325, 0.8052], ["O", 0.6095, 0.6251, 0.4972], ["Ga", 0.5277, 0.4954, 0.5477], ["O", 0.7257, 0.4127, 0.4469], ["N", 0.1314, 0.0995, 0.3562], ["O", 0.1605, 0.9288, 0.5098], ["O", 0.1912, 0.6844, 0.88], ["N", 0.509, 0.6351, 0.7608], ["O", 0.5548, 0.85, 0.6685], ["O", 0.7866, 0.0392, 0.7031], ["O", 0.1986, 0.2702, 0.7711], ["Ga", 0.9923, 0.4454, 0.2909], ["Ga", 0.8598, 0.6429, 0.8786], ["Ga", 0.5825, 0.1094, 0.1737], ["Ga", 0.1203, 0.2238, 0.4693], ["N", 0.7702, 0.5107, 0.8233], ["O", 0.8371, 0.4963, 0.2608], ["O", 0.0273, 0.7326, 0.5132], ["O", 0.2749, 0.8915, 0.2888], ["N", 0.0482, 0.1628, 0.606], ["O", 0.6311, 0.8614, 0.4287], ["O", 0.0642, 0.2093, 0.045], ["Ga", 0.7259, 0.1097, 0.9103], ["Ga", 0.8555, 0.3187, 0.4852], ["O", 0.2219, 0.345, 0.5198], ["Ti", 0.1121, 0.56, 0.8182], ["Ga", 0.6836, 0.8704, 0.2679], ["Ga", 0.5081, 0.2639, 0.8253], ["Ga", 0.0083, 0.1334, 0.9115], ["Ga", 0.8435, 0.8954, 0.7404], ["Ga", 0.2319, 0.3773, 0.161], ["Ga", 0.9608, 0.7166, 0.3577], ["O", 0.605, 0.7611, 0.9622], ["O", 0.1735, 0.6981, 0.1474]]}, "run_times": ["r²SCAN and HSE06 on the channel's crystal in our DFT code (8 atoms): 44 s on 16 vCPUs (Intel Xeon).", "melt, quench and vibrations of the glass with PET-MAD, 6 runs (123 atoms): 1,016 to 3,246 s each on 4 vCPUs (AMD EPYC, Intel Xeon).", "r²SCAN relaxation of the glass in our DFT code, 6 runs (123 atoms): 162 to 761 s each on 16 vCPUs (AMD EPYC, Intel Xeon).", "levels of the glass in our DFT code, once with HSE06 and twice with dielectric-dependent PBE0, 6 runs (123 atoms): 412 to 1,396 s each on 16 vCPUs (AMD EPYC, Intel Xeon).", "melt and quench of the insulator on the channel with PET-MAD, 10 runs (254 atoms): 1,051 to 1,537 s each on 16 vCPUs (AMD EPYC).", "r²SCAN relaxation of the stack in our DFT code, 10 runs (254 atoms): 310 to 582 s each on 16 vCPUs (AMD EPYC, Intel Xeon)."]}